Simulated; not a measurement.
{"title": "Electromigration: the electrons' wind on dissolved Mo as it jumps into a vacancy of Au", "method": "Plane-wave PAW DFT, at 570 eV with a Fermi–Dirac smearing of 0.1 eV and no spin–orbit coupling, in a cell of 64 sites at the cold lattice. r²SCAN relaxed this named jump's ends, from shaken starts, and its path, by a nudged elastic band of five images, and searched its start and top for lower electronic states. Other routes through the crystal weren't searched here. On a spline through that band, and with no further relaxation, 25 images (half of them by symmetry) gave self-consistent Hamiltonians on 4×4×4 k-points, which the program projected on s, p and d orbitals on 2×2×2. The highest energy is that of a parabola through the top three. The wind is from our own script, and not from that program. It sets each Hamiltonian into the infinite crystal, solves for the scattered waves at the Fermi level (broadened by 0.06 eV) to all orders, fills them as a current would with one relaxation time for all, in both spins, and sums their work on the atom and its yielding neighbours. Between images it interpolates the Hamiltonians by a cubic, and takes more points of that wherever the force peaks. PBEsol and RPBE take the same path, scaled to each one's own volume of the crystal, and start from the same spin state. This is a jump in the bulk, whereas atoms in a thin line mostly move along its boundaries and faces.", "our tests": "From cells of 64 sites to ones of 108 or 125, r²SCAN's K changed by 1 to 11% for the own atoms of Al, Cu and Mo, by 9 µΩ·cm (over half of a value near zero) for Rh's, and by 40% for Ni in NiAl. From about 100 sites to twice as many, it changed by 7% for that jump and by 4% for one of Al in CuAl2. Twice as many images changed it by 2% or less for Mn in Cu and Nb in Al3Nb, by 3 and 12 µΩ·cm (17% and nearly all, of values near zero) for Ir in IrAl and Rh in RhSi, and by 6 to 48% for Co in Cu, Rh, Ir, W and Co2Si, whose electronic state seems to switch on the way. A band of 11 images changed it by at most 5% in five crooked jumps, and twice the broadening raised Mo's by 11%. On unrelaxed jumps in PBEsol, a rough second route through the program's own linear response gave the force at the top within about 15% in Cu and Al and 35% in Mo. The single relaxation time is untested, and matters most where electrons and holes nearly cancel.", "lab check": "This method missed its lab check. Against 14 firmly measured effective charges times resistivities, nearly all in noble or simple metals, the main method had the wrong sign in 1 (sodium, whose cold cell distorted), and erred by a factor of 1.7 on average, with a wrong sign counted as tenfold. Against 14 less certain ones it had the wrong sign in 4, and the factor was 3.3. In transition metals its sign was wrong in 3 of 4. Most measurements include the direct force, and laboratories differ severalfold. We found none for Ru, Mo, Rh, Ir, W or a compound.", "host": {"formula": "Au", "structure": "fcc", "space group": "Fm-3m (225)", "a, b and c in r²SCAN, Å": [4.124, 4.124, 4.124]}, "jump": {"sites": "from the Au site to another", "length, Å": 2.92, "in units of a, b and c": [0.0, 0.5, 0.5]}, "result": {"about": "K is the current's work over the whole jump, divided by the jump's length, the charge e and the current density. It's negative where the atom is pushed along the electrons' flow, towards the anode, and K over the metal's resistivity is the wind's part of this jump's effective charge Z*. The field's direct force isn't in it. An element's measured Z* combines all the jumps that carry it through the crystal, and a solute's also has the flow of vacancies around it.", "the wind's coefficient K, in µΩ·cm, for a current along the jump": {"r²SCAN": -269, "PBEsol": -455, "RPBE": -340}, "K with the Fermi level 0.05 eV lower and higher, in r²SCAN": [-274, -265], "direction": "As calculated, with the current along the jump, the wind pushes it along the electrons' flow in each method, and their range is 52% of their mean. This record's doubts may reach the sign too.", "the size of its mean force at 10 MA/cm², in r²SCAN, eV/µm": 0.27, "the highest energy over the start, with no current, eV": {"r²SCAN": 0.96, "PBEsol": 1.27, "RPBE": 0.96}, "rates": {"about": "The common logarithm of (kT/h) exp(−E/kT), per second, for this jump once the vacancy is there, with the highest energy as E. The prefactor is assumed, so it may be a power of ten or two off. In our tests, larger cells changed such barriers by up to 7%, or by up to about 2.5 powers of ten at 105 °C.", "105 °C": {"r²SCAN": 0.1, "PBEsol": -4.0, "RPBE": 0.1}, "400 °C": {"r²SCAN": 6.0, "PBEsol": 3.6, "RPBE": 6.0}}}, "along the path, in r²SCAN": {"the atom's progress along the jump at each image, Å": [-0.03, 0.01, 0.05, 0.12, 0.21, 0.33, 0.48, 0.63, 0.8, 0.97, 1.13, 1.3, 1.46, 1.62, 1.79, 1.95, 2.12, 2.28, 2.44, 2.59, 2.71, 2.8, 2.86, 2.91, 2.95], "energy at each image, eV": [0.0, -0.01, 0.0, 0.03, 0.08, 0.16, 0.28, 0.45, 0.62, 0.76, 0.87, 0.94, 0.96, 0.94, 0.87, 0.76, 0.62, 0.45, 0.28, 0.16, 0.08, 0.03, 0.0, -0.01, 0.0], "K in each stretch between images, µΩ·cm (none where the atom advances under 0.08 Å, though the work there counts in the whole)": [null, null, null, -319, -276, -250, -235, -228, -233, -237, -242, -241, -241, -241, -238, -232, -229, -235, -250, -279, -319, null, null, null], "its nearest atoms in r²SCAN, Å": {"at the start": ["2 Au at 2.80", "2 Au at 2.81", "1 Au at 2.82", "5 Au at 2.87", "1 Au at 2.88"], "at the top": ["4 Au at 2.68", "1 Au at 2.94", "3 Au at 2.95"]}, "its moment at each image, μB": [2.5, 2.6, 2.6, 2.6, 2.7, 2.8, 2.8, 2.9, 2.9, 2.9, 2.9, 2.9, 2.9, 2.9, 2.9, 2.9, 2.9, 2.9, 2.8, 2.8, 2.7, 2.6, 2.6, 2.6, 2.5], "the whole defect's resistivity, µΩ·cm per at.%": {"by our script, with Ziman's formula, along the jump": {"at the start": 9.14, "at the middle image": 6.43}, "at the start, as a mean over directions": {"by that formula": 10.0, "by the program's own solver, in r²SCAN": 9.64}}}, "doubts": ["Some of these results are doubtful; see the notes after them."], "series": ["The electrons' wind on dissolved Mo in conductors for wiring", "The electrons' wind on atoms that jump 2.92 Å into a vacancy of Au"], "structures, in r²SCAN": {"crystal": {"primitive vectors, Å": [[0.0, 2.0622, 2.0622], [2.0622, 0.0, 2.0622], [2.0622, 2.0622, 0.0]], "atoms, Å": ["Au 0 0 0"], "supercell, in primitive vectors": [[4, 0, 0], [0, 4, 0], [0, 0, 4]]}, "the jump's two sites, Å": [[0.0, 0.0, 0.0], [0.0, 2.0622, 2.0622]], "the atom and its nearest at the start, from its first site": ["Mo -0.004 -0.023 -0.023", "Au -1.901 0.07 2.038", "Au -1.909 2.029 0.074", "Au 1.906 2.033 0.065", "Au 1.909 0.077 2.03", "Au 0.001 -2.016 -2.018", "Au 2.044 -2.031 0", "Au -0.005 2.021 -2.037", "Au 0.004 -2.032 2.027", "Au -2.048 -0.002 -2.039", "Au -2.044 -2.044 0.005", "Au 2.042 0.004 -2.045", "Au -4.119 0.005 0.009", "Au 4.12 0.011 0.007", "Au -0.003 -4.159 0.003", "Au -0.002 0.002 -4.163", "Au 0 4.137 0.042", "Au 0.004 0.043 4.143"], "the atom and its nearest at the top, from its first site": ["Mo 0 1.031 1.031", "Au 2.256 2.057 0.005", "Au -2.256 0.006 2.057", "Au 2.255 0.003 2.057", "Au -2.255 2.06 0.005", "Au 0.007 3.857 0.201", "Au -0.007 -1.795 1.862", "Au 0.001 1.868 -1.8", "Au -0.001 0.193 3.863", "Au -2.071 2.074 4.058", "Au -2.072 4.059 2.075", "Au 2.071 -0.012 -1.996", "Au 2.072 -1.996 -0.012", "Au -2.074 -0.01 -2", "Au 2.074 2.072 4.062", "Au -2.077 -1.999 -0.015", "Au 2.077 4.062 2.077", "Au 0.001 4.054 4.055", "Au -0.001 -1.991 -1.993"]}, "notes_on_the_results": {"doubts": ["The band itself, on fewer k-points, had its top at 1.32 eV.", "The functionals differ widely here. A magnetic defect's scattering depends on how near each puts its spin-split levels to the Fermi level, so the first one's value is no surer than the others'.", "The search found moments, which the wind's runs have, but the path was relaxed without them.", "Even the cell's outer half moves by 0.07 Å (rms), so the strain fills the cell. "]}, "run_times": ["r²SCAN relaxation of the perfect crystal (1 atoms): 6 s on 8 vCPUs (AMD EPYC).", "r²SCAN relaxations and nudged elastic band in the DFT code (63 atoms): 6,728 s on 16 vCPUs (Intel Xeon).", "r²SCAN single points along a jump, with their models in local orbitals, in the DFT code (63 atoms): 3,428 s on 16 vCPUs (AMD EPYC).", "PBEsol stresses of the perfect crystal, for its volume, in the DFT code (1 atoms): 8 s on 8 vCPUs (AMD EPYC).", "PBEsol single points along a jump, with their models in local orbitals, in the DFT code (63 atoms): 3,409 s on 16 vCPUs (Intel Xeon 6975P-C).", "RPBE stresses of the perfect crystal, for its volume, in the DFT code (1 atoms): 7 s on 8 vCPUs (AMD EPYC).", "RPBE single points along a jump, with their models in local orbitals, in the DFT code (63 atoms): 3,635 s on 16 vCPUs (Intel Xeon 6975P-C).", "r²SCAN residual resistivity in the DFT code (63 atoms): 472 s on 16 vCPUs (AMD EPYC 9755)."]}